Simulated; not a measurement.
{"material": "amorphous SiO₂/largely crystalline HfO₂ with an oxide layer of 50% La and 50% Nb", "family": "dipole layers between amorphous silica and largely crystalline hafnia", "design": {"dopant": "La", "codopant": "Nb", "share": 50}, "added_cations_1e14_per_cm2": {"La": 3.63, "Nb": 3.63}, "method": "Learned potentials made this structure. NEP89 quenched the two films, and PET-MAD relaxed them, and then, with every mass set to 25 u, melted the middle of the stack at 5000 K, held it at 3200 K for 4.5 ps, cooled it to 1400 K in 9 ps and then to 100 K, and relaxed it. r²SCAN at 500 eV (PAW, Γ point, dipole correction) then relaxed it for up to 12 steps, towards 0.12 eV/Å. Atoms tagged 0 stayed where the potentials put them, and those tagged 2 moved as one body. The undoped stacks' and crystalline oxides' values were calculated beforehand in the DFT code, with the same PAW files. A threshold shift is the vacuum step of a blank, which is the same stack with a layer of HfO₂, less this stack's.", "check_against_measurements": "This method missed its check: for six elements, differences between mean shifts were 0.32 V off, where 0.25 was allowed and predicting no change gives 0.44. That supports a large change's direction, and not its size. The other quantities are unchecked. No measured shift was compared for Nb.", "limits": "There is no silicon channel, gate metal or fixed charge, and the layer was put at the interface by hand. The potentials have no explicit long-range electrostatics. PET-MAD's energies favour large dipoles more than r²SCAN's do, so it probably exaggerates differences between layers. The slab's free faces can set its gap. The melt's height is fixed by an assumed volume for each oxide, which the added thickness mostly repeats.", "note": "This is one small glass. Its step scatters from glass to glass by 0.6 to 1.2 V, depending on the layer, so only the mean of many is a prediction. A state's shares are as the DFT code divides it among the atoms, and another division would give other shares.", "zero_of_the_shifts": "The blank only adds HfO₂ to HfO₂, which should shift nothing, yet its vacuum step lies 0.26 ± 0.05 V from that of the stack with no layer, for an unknown cause. So the zero of these shifts is unsure by about that much, and those from the blank were mostly more negative than the measured ones.", "threshold_shift_of_all_cells_V": {"mean": -0.347, "standard_error": 0.067, "cells": 127, "mean_from_the_stack_with_no_layer": -0.077}, "r2SCAN": {"vacuum_step_hafnia_less_silica_eV": -0.743, "slab_gap_eV": 3.388, "highest_filled_state_shares": {"Si": 0.03, "O": 0.94, "Hf": 0.01, "Nb": 0.01, "La": 0.02}, "lowest_empty_state_shares": {"Si": 0.43, "O": 0.52, "Hf": 0.0, "Nb": 0.02, "La": 0.02}, "threshold_shift_V": -1.052, "largest_force_left_eV_per_angstrom": 0.273, "dopants": {"La": {"effective_coordination_number": 6.01, "oxygen_bond_angstrom": 2.462, "share_of_its_oxygens_on_Si": 0.35, "share_of_its_oxygens_on_Hf": 0.57}, "Nb": {"effective_coordination_number": 5.14, "oxygen_bond_angstrom": 1.943, "share_of_its_oxygens_on_Si": 0.32, "share_of_its_oxygens_on_Hf": 0.42}}, "Si_O_Si_bridges": 42, "oxygens_on_one_Si": 11, "O_O_bonds": 0}, "structure_from_the_learned_potentials": {"cell_angstrom": [10.5, 10.5, 30.0], "elements": "Si O O Si O O Si O O O O O O O O O O O Si Si O Si O O O O Si Si O O Si O O Si Si O Si O Si Si O O O O Si Si O O O O O O O Si Si O O O Si Si Si O O Si O O O Si O O O Si O O O O Hf O O O O Hf O O O O Hf O O O O O O Hf O Hf O O Hf O O O O Hf Hf Hf Hf Hf O Hf Hf Hf Hf O Hf Hf Hf O Hf O O O O Hf O Hf O O O O O O O O O O Hf O O Hf O Hf O O O O O O Nb Nb O O La O Nb O O La O O O Nb O La O La O O", "tags": "001001101000110110010000100110111011001001111000011011011100100101110101111211211112112222121222212212221121211121221122111221112212122211222112111111111111111111111111", "positions_angstrom": [[9.808, 4.388, 6.232], [6.827, 3.411, 8.026], [7.94, 9.857, 13.601], [0.954, 9.727, 6.68], [6.502, 7.398, 5.684], [3.704, 6.816, 13.49], [1.78, 5.809, 9.948], [2.878, 5.903, 8.588], [8.44, 7.538, 10.02], [0.759, 0.532, 5.694], [5.803, 4.938, 6.236], [9.678, 7.114, 7.688], [2.035, 8.512, 12.389], [9.182, 1.074, 15.109], [9.866, 4.404, 7.847], [4.311, 7.894, 10.123], [0.854, 0.194, 11.24], [4.779, 7.23, 7.521], [6.358, 0.833, 6.668], [10.015, 1.076, 10.896], [8.28, 4.0, 5.838], [10.03, 7.358, 6.125], [0.396, 3.266, 5.74], [7.738, 0.859, 7.567], [6.066, 5.074, 10.115], [0.888, 8.255, 5.999], [6.811, 3.658, 6.43], [0.741, 9.442, 12.275], [7.566, 4.161, 12.718], [4.859, 0.7, 7.384], [10.191, 3.849, 9.407], [0.484, 6.784, 10.189], [10.195, 3.974, 12.983], [3.263, 0.778, 7.818], [5.877, 3.725, 9.297], [2.676, 6.084, 11.278], [3.914, 7.117, 8.864], [10.159, 9.804, 7.702], [9.177, 0.367, 13.657], [6.037, 6.415, 6.879], [4.265, 3.652, 8.845], [6.119, 0.891, 16.643], [5.697, 2.354, 10.24], [1.208, 4.367, 9.658], [2.273, 6.897, 12.743], [0.844, 1.93, 6.545], [7.196, 6.24, 8.038], [6.655, 10.052, 5.687], [10.175, 5.834, 5.558], [3.382, 2.93, 11.395], [9.081, 4.436, 10.448], [2.39, 1.992, 7.108], [9.955, 8.61, 11.788], [4.054, 2.453, 10.003], [7.415, 8.677, 6.081], [5.348, 7.791, 15.911], [10.432, 2.41, 10.137], [3.304, 1.138, 9.403], [9.21, 0.554, 8.214], [8.287, 7.394, 8.456], [3.647, 3.209, 12.971], [6.299, 2.237, 5.823], [8.869, 8.301, 5.437], [9.652, 7.226, 11.062], [10.222, 1.77, 7.744], [9.005, 6.239, 12.147], [9.21, 1.256, 12.297], [6.54, 3.727, 13.897], [7.6, 8.695, 7.723], [9.048, 0.349, 9.8], [2.43, 9.941, 7.348], [9.025, 4.608, 12.115], [10.206, 2.668, 19.981], [4.422, 1.318, 18.922], [8.222, 4.772, 18.835], [6.261, 9.041, 24.552], [4.948, 2.088, 20.607], [7.453, 9.182, 16.187], [2.762, 9.044, 24.554], [9.755, 9.969, 17.344], [8.05, 6.741, 17.21], [8.082, 0.643, 16.789], [8.587, 8.013, 19.78], [4.507, 6.638, 22.549], [4.372, 3.9, 19.466], [6.159, 0.161, 20.946], [4.505, 2.641, 24.126], [9.759, 6.602, 24.511], [1.009, 9.363, 22.741], [2.759, 3.789, 24.563], [1.886, 5.517, 15.816], [6.256, 1.348, 24.497], [4.13, 3.078, 16.42], [2.759, 10.478, 23.02], [1.001, 1.393, 22.541], [6.261, 10.479, 23.024], [4.505, 1.388, 22.54], [0.987, 6.294, 13.41], [9.76, 10.482, 23.027], [9.761, 9.046, 24.558], [1.036, 9.196, 19.624], [4.51, 9.361, 22.735], [8.009, 1.392, 22.544], [4.511, 7.895, 24.13], [1.058, 0.945, 20.306], [7.84, 9.884, 20.216], [1.006, 2.64, 24.131], [0.171, 8.339, 18.056], [6.254, 3.789, 24.553], [1.674, 7.537, 20.678], [8.318, 2.778, 19.344], [3.091, 2.77, 18.175], [8.012, 7.895, 24.131], [9.681, 0.042, 20.906], [6.257, 5.229, 23.03], [2.758, 5.23, 23.036], [8.149, 4.731, 16.656], [1.059, 2.796, 15.366], [1.01, 7.897, 24.136], [9.757, 1.35, 24.501], [2.747, 0.036, 20.923], [3.476, 7.67, 19.895], [3.738, 1.866, 13.824], [9.759, 5.232, 23.037], [8.012, 6.641, 22.548], [4.521, 5.845, 19.983], [8.279, 2.744, 17.263], [6.719, 2.841, 20.46], [8.01, 4.115, 22.743], [8.013, 9.364, 22.738], [8.01, 0.802, 18.86], [2.759, 6.602, 24.507], [1.722, 8.757, 17.067], [2.755, 1.347, 24.491], [1.008, 4.116, 22.748], [6.262, 6.599, 24.501], [8.201, 6.164, 20.324], [6.289, 9.035, 18.738], [4.504, 4.112, 22.738], [8.007, 2.643, 24.13], [9.756, 3.792, 24.563], [1.056, 4.267, 20.082], [2.304, 2.674, 20.404], [1.005, 6.643, 22.553], [5.061, 4.148, 13.203], [1.736, 1.139, 18.337], [5.342, 6.382, 18.203], [6.698, 4.707, 15.229], [4.763, 1.408, 15.455], [0.833, 4.49, 14.624], [5.14, 10.176, 14.293], [2.611, 4.213, 13.629], [3.534, 9.714, 18.545], [6.306, 5.697, 20.863], [6.495, 7.76, 17.406], [3.424, 0.423, 16.338], [1.719, 4.197, 18.285], [5.39, 6.402, 11.781], [0.202, 10.112, 13.698], [6.474, 7.536, 13.366], [9.69, 4.949, 15.617], [6.462, 8.973, 14.48], [6.404, 2.243, 14.414], [4.002, 5.556, 15.473], [2.585, 5.491, 20.906], [1.096, 0.534, 15.961], [9.806, 5.211, 20.974], [0.678, 6.649, 19.281]]}, "structure_after_r2SCAN": {"cell_angstrom": [10.5, 10.5, 30.0], "elements": "Si O O Si O O Si O O O O O O O O O O O Si Si O Si O O O O Si Si O O Si O O Si Si O Si O Si Si O O O O Si Si O O O O O O O Si Si O O O Si Si Si O O Si O O O Si O O O Si O O O O Hf O O O O Hf O O O O Hf O O O O O O Hf O Hf O O Hf O O O O Hf Hf Hf Hf Hf O Hf Hf Hf Hf O Hf Hf Hf O Hf O O O O Hf O Hf O O O O O O O O O O Hf O O Hf O Hf O O O O O O Nb Nb O O La O Nb O O La O O O Nb O La O La O O", "tags": "001001101000110110010000100110111011001001111000011011011100100101110101111211211112112222121222212212221121211121221122111221112212122211222112111111111111111111111111", "positions_angstrom": [[9.808, 4.388, 6.232], [6.827, 3.411, 8.026], [8.08, 9.907, 13.802], [0.954, 9.727, 6.68], [6.502, 7.398, 5.684], [3.834, 6.866, 13.412], [1.819, 5.772, 9.94], [2.878, 5.903, 8.588], [8.445, 7.5, 10.024], [0.759, 0.532, 5.694], [5.803, 4.938, 6.236], [9.678, 7.114, 7.688], [2.111, 8.486, 12.252], [9.508, 1.126, 15.052], [9.866, 4.404, 7.847], [4.339, 7.916, 10.1], [0.93, 0.214, 11.125], [4.779, 7.23, 7.521], [6.358, 0.833, 6.668], [10.057, 1.071, 10.856], [8.28, 4.0, 5.838], [10.03, 7.358, 6.125], [0.396, 3.266, 5.74], [7.738, 0.859, 7.567], [6.057, 5.089, 10.102], [0.888, 8.255, 5.999], [6.811, 3.658, 6.43], [0.838, 9.435, 12.131], [7.728, 4.233, 12.669], [4.859, 0.7, 7.384], [10.222, 3.866, 9.391], [0.536, 6.775, 10.123], [10.376, 3.989, 12.912], [3.263, 0.778, 7.818], [5.875, 3.733, 9.298], [2.723, 6.042, 11.256], [3.914, 7.117, 8.864], [10.159, 9.804, 7.702], [9.344, 0.369, 13.641], [6.037, 6.415, 6.879], [4.265, 3.652, 8.845], [6.478, 0.305, 16.034], [5.701, 2.362, 10.236], [1.254, 4.333, 9.623], [2.382, 6.893, 12.701], [0.844, 1.93, 6.545], [7.196, 6.24, 8.038], [6.655, 10.052, 5.687], [10.175, 5.834, 5.558], [3.396, 3.027, 11.346], [9.162, 4.515, 10.437], [2.39, 1.992, 7.108], [10.022, 8.663, 11.635], [4.062, 2.461, 9.99], [7.415, 8.677, 6.081], [5.409, 7.908, 15.921], [10.406, 2.424, 10.114], [3.311, 1.14, 9.403], [9.21, 0.554, 8.214], [8.287, 7.394, 8.456], [3.813, 3.292, 12.89], [6.299, 2.237, 5.823], [8.869, 8.301, 5.437], [9.724, 7.236, 11.004], [10.222, 1.77, 7.744], [9.183, 6.289, 12.17], [9.287, 1.231, 12.272], [6.692, 3.836, 13.832], [7.6, 8.695, 7.723], [9.054, 0.345, 9.795], [2.43, 9.941, 7.348], [9.189, 4.662, 12.1], [10.587, 2.372, 19.765], [4.833, 1.116, 18.589], [8.761, 4.199, 18.698], [6.68, 8.828, 24.204], [5.053, 1.996, 20.285], [7.805, 8.67, 16.165], [3.182, 8.831, 24.206], [10.164, 9.692, 16.908], [8.118, 6.195, 17.54], [8.406, 0.284, 16.575], [9.17, 7.74, 19.44], [4.927, 6.426, 22.202], [4.697, 3.707, 19.083], [6.628, -0.218, 20.66], [4.925, 2.428, 23.778], [10.179, 6.39, 24.163], [1.429, 9.15, 22.393], [3.179, 3.576, 24.216], [1.937, 5.531, 15.798], [6.676, 1.135, 24.149], [4.597, 3.064, 16.08], [3.179, 10.265, 22.673], [1.421, 1.18, 22.193], [6.681, 10.266, 22.676], [4.925, 1.175, 22.193], [1.128, 6.308, 13.44], [10.18, 10.27, 22.679], [10.18, 8.833, 24.211], [1.453, 8.954, 19.275], [4.93, 9.148, 22.387], [8.429, 1.179, 22.197], [4.931, 7.682, 23.783], [1.439, 0.694, 20.002], [8.291, 9.467, 20.044], [1.426, 2.428, 23.783], [0.672, 8.117, 17.652], [6.674, 3.576, 24.206], [1.977, 7.227, 20.297], [8.589, 2.273, 19.28], [3.487, 2.453, 17.708], [8.432, 7.682, 23.784], [10.096, -0.206, 20.592], [6.677, 5.016, 22.682], [3.178, 5.017, 22.689], [8.279, 4.3, 16.644], [1.396, 2.738, 15.242], [1.43, 7.684, 23.788], [10.177, 1.137, 24.154], [3.208, -0.13, 20.568], [3.806, 7.45, 19.644], [4.013, 1.859, 13.576], [10.179, 5.02, 22.69], [8.432, 6.428, 22.201], [4.862, 5.625, 19.666], [8.283, 2.316, 17.172], [6.927, 2.561, 20.238], [8.43, 3.902, 22.396], [8.433, 9.151, 22.391], [8.389, 0.32, 18.602], [3.179, 6.389, 24.159], [2.226, 8.662, 16.704], [3.175, 1.134, 24.144], [1.428, 3.903, 22.401], [6.682, 6.386, 24.154], [8.625, 5.872, 19.828], [6.561, 8.539, 18.72], [4.924, 3.899, 22.391], [8.427, 2.43, 23.783], [10.176, 3.579, 24.215], [1.436, 3.95, 19.734], [2.76, 2.434, 20.136], [1.425, 6.431, 22.205], [5.231, 4.207, 13.1], [2.02, 0.913, 18.071], [5.334, 6.11, 17.778], [6.85, 4.736, 15.191], [5.105, 1.354, 15.099], [1.0, 4.432, 14.601], [5.147, 10.101, 14.016], [2.806, 4.254, 13.633], [3.911, 9.488, 18.301], [6.718, 5.511, 20.435], [6.74, 7.475, 17.285], [3.728, 0.695, 16.255], [2.094, 3.839, 17.943], [5.539, 6.528, 11.753], [0.334, 10.065, 13.571], [6.645, 7.588, 13.406], [9.81, 4.621, 15.621], [6.505, 8.986, 14.552], [6.675, 2.304, 14.274], [4.108, 5.617, 15.49], [2.938, 5.237, 20.557], [1.418, 0.43, 15.72], [10.292, 5.095, 20.617], [1.132, 6.41, 18.764]]}, "run_times": ["melt and quench of 2 cells with the learned potential PET-MAD, 64 runs (168 atoms): 2,417 to 5,120 s each on 4 vCPUs (AMD EPYC, Intel Xeon).", "r²SCAN relaxation, 127 runs (168 atoms): 125 to 1,059 s each on 16 vCPUs (AMD EPYC, Intel Xeon).", "HSE06 single point, 4 runs (168 atoms): 414 to 1,059 s each on 16 vCPUs (AMD EPYC, Intel Xeon)."]}